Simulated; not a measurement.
{"formula": "InTaO4", "space_group": "P2/c", "property": "the gap and the moments in a hybrid functional", "method": {"name": "a hybrid functional, starting from the crystal as relaxed in r²SCAN", "program": "dft", "settings": {"hybrid": "r2SCANh"}, "run_in": "r²SCANh", "as_run": ["The DFT code calculated the crystal as relaxed in r²SCAN, with no atom moved, in r²SCANh, which has 10% exact exchange at every range, with the rest of exchange and correlation from r²SCAN."], "in_general": "Bands and any moments are made self-consistent in the hybrid from the ground state's magnetic order, with atoms held and without spin–orbit coupling. The less a crystal screens, the more exact exchange it needs. In our tests against 125 nonmagnetic solids' measured gaps, HSE06 was mostly nearer where PBE0 gave under 5 eV, which averaged 0.5 too wide. PBE0 was nearer above. Beyond 6.5 eV both fell short. The DFT code gives the levels and the moments, and our own scripts find the band edges among them."}, "notes": ["The DFT code calculated the crystal as relaxed in r²SCAN, with no atom moved, in r²SCANh, which has 10% exact exchange at every range, with the rest of exchange and correlation from r²SCAN."], "values": {"band_gap_by_r²SCANh_in_eV": 5.13}, "structure": {"cell": {"a": 4.843, "b": 5.799, "c": 5.168, "beta": 91.31}, "sites": [["In", "2e", 0, 0.1772, 0.25], ["Ta", "2f", 0.5, 0.6733, 0.25], ["O", "4g", 0.2404, 0.1202, 0.5994], ["O", "4g", 0.2856, 0.3969, 0.0633]], "relaxed_in": "r²SCAN", "starting_structure": "a measured one from the Crystallography Open Database"}, "notes_on_the_results": {"notes": ["Band gap (r²SCANh): 5.13 eV, indirect, from a point near k = (0.33, 0, −0.26) to a point near k = (0.13, 0, 0.45). The least direct gap is 5.31 eV, at a point near k = (0.09, 0, 0.4). r²SCAN's own gap is 4.26 eV, and its least direct gap is 4.45 eV. Here k is in the reciprocal axes of the conventional cell."]}, "run_times": {"this_calculation": ["r²SCANh single point with band energies (12 atoms, 36 k-points, bands at 13 k-points): 41 s on 16 vCPUs (AMD EPYC)."]}}